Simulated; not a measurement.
{"formula": "Sr3Mn2O6", "space_group": "R-3c", "property": "lattice thermal conductivity", "of": {"temperature_K": 600}, "method": {"name": "the phonons' Boltzmann equation with three-phonon, four-phonon and isotope scattering but none by spins, and wave-like tunnelling between branches, on forces from r²SCAN+U", "program": "The DFT code, phono3py 4.13 and FourPhonon 1.3, with our own scripts for the force constants", "known_error": "In our test of r²SCAN near 300 K on 7 crystals with such strongly damped phonons, it was typically a factor of 1.4 from the measured value, and mostly too low. None of those was a metal or a magnet, or held hydrogen."}, "notes": ["The crystal is taken as perfectly ordered, and any mixing of its elements on one kind of site, as in a solid solution, would usually lower the conductivity, and greatly if their masses differ widely.", "The conductivity is a mean over directions, for the perfect lattice as it is at 0 K, whether or not that survives to this temperature.", "The force constants were fitted to the forces in 64 randomly displaced supercells, with Born charges found by perturbation theory with PBEsol+U, on the crystal as relaxed in that, with a U of 3.9 eV on Mn.", "The forces are those of the ferrimagnetic state that was calculated, at 0 K. Heat that the spins carry is left out, and so is their scattering of phonons. That scattering would lower the lattice's part, above all where the spins are disordered. In our test at 300 K, MnF₂, MnO and MnTe, and NiO and Fe₂O₃ with a U, came out at 0.7 to 1.4 times their measured conductivities, but Cr₂O₃ at 3.4 times.", "The strongest bonds set the cubic forces' share, which says little of a loosely held atom.", "The carriers' medians are weighted by the heat that each mode carries, and that of the free path needn't be the product of the other two. These medians follow whichever modes still carry the heat, so more scattering can raise them.", "Branches are counted from the lowest at each wavevector.", "The phonons' mesh has 375 wavevectors, and a listed mode's share of the heat is that of all its equivalent wavevectors together. The modes nearest Γ also stand for the longer waves that the mesh misses, so their shares, and those of the lowest frequencies, depend on the mesh.", "Tunnelling between branches is in the conductivity, and is left out of the shares of the heat and of the medians.", "An element's sites are numbered in the order in which the structure lists them.", "The heat capacity and the diffusivity too are the vibrations' alone.", "Wavevectors q are in the reciprocal axes of the conventional cell.", "The remaining notes are on the crystal's structure and ground state.", "In our tests on oxides, the gap in r²SCAN with a U missed measured ones by 0.5 eV on average, and was about as often too wide as too narrow.", "r²SCAN+U can choose the wrong magnetic order, or give one to a crystal that really has none."], "caution": "Some of these results are doubtful; see the notes after them.", "structure": {"cell": {"a": 9.598, "c": 10.99}, "sites": [["Sr", "18e", 0.3626, 0, 0.25], ["Mn", "6a", 0, 0, 0.25], ["Mn", "6b", 0, 0, 0], ["O", "36f", 0.0198, 0.1696, 0.394]], "relaxed_in": "r²SCAN+U (U = 1.7 eV on Mn)", "starting_structure": "a guess, made by putting other elements into another crystal's structure, and relaxing or resizing it with learned potentials"}, "values": {"conductivity_W_per_m_K": 3.0, "conductivity_by_axis_W_per_m_K": {"a": 2.6, "b": 2.6, "c": 3.8}, "isotopically_pure_conductivity_W_per_m_K": 3.0, "conductivity_in_100_nm_grains_W_per_m_K": 2.5, "conductivity_by_axis_within_one_100_nm_grain_W_per_m_K": {"a": 2.2, "b": 2.2, "c": 3.2}, "frequency_below_which_heat_is_carried_in_100_nm_grains_cm-1": {"50%": 83, "90%": 249}, "percent_of_heat_by_the_lowest_three_branches_in_100_nm_grains": 65, "lattice_thermal_diffusivity_mm2_per_s": 1.0, "isochoric_heat_capacity_MJ_per_m3_K": 2.96, "heat_carriers": {"median_free_path_nm": 14, "median_speed_km_per_s": 3.3, "median_lifetime_ps": 3.4, "percent_of_heat_capacity_that_carries_half_the_heat": 0.71}, "frequency_below_which_heat_is_carried_cm-1": {"50%": 69, "90%": 231}, "percent_of_heat_by_frequency_cm-1": {"0 to 50": 28, "50 to 100": 43, "100 to 150": 10, "150 to 200": 7, "200 to 250": 4, "250 to 300": 2, "300 to 350": 1, "over 350": 4}, "percent_of_heat_by_branch": {"1": 19, "2": 27, "3": 25, "4": 2, "5": 1, "6": 0, "7 to 66": 24}, "modes_that_carry_the_most_heat": [{"branch": 3, "at": "q = (1/5, 0, 0)", "equivalent_wavevectors": 6, "frequency_cm-1": 51, "speed_km_per_s": 6.2, "lifetime_ps": 9.2, "percent_of_heat": 6.4}, {"branch": 2, "at": "q = (1/5, 0, 0)", "equivalent_wavevectors": 6, "frequency_cm-1": 29, "speed_km_per_s": 3.5, "lifetime_ps": 20, "percent_of_heat": 4.6}, {"branch": 3, "at": "q = (0, 0, 1/5)", "equivalent_wavevectors": 2, "frequency_cm-1": 43, "speed_km_per_s": 6.8, "lifetime_ps": 20, "percent_of_heat": 4.3}, {"branch": 2, "at": "q = (1/5, 0, 1/5)", "equivalent_wavevectors": 6, "frequency_cm-1": 41, "speed_km_per_s": 3.9, "lifetime_ps": 16, "percent_of_heat": 3.6}, {"branch": 2, "at": "q = (0, 1/5, 1/5)", "equivalent_wavevectors": 6, "frequency_cm-1": 40, "speed_km_per_s": 3.9, "lifetime_ps": 15, "percent_of_heat": 3.3}, {"branch": 3, "at": "q = (1/5, 0, 1/5)", "equivalent_wavevectors": 6, "frequency_cm-1": 62, "speed_km_per_s": 5.8, "lifetime_ps": 5.5, "percent_of_heat": 2.7}, {"branch": 1, "at": "q = (1/5, 0, 0)", "equivalent_wavevectors": 6, "frequency_cm-1": 27, "speed_km_per_s": 3.3, "lifetime_ps": 14, "percent_of_heat": 2.7}, {"branch": 3, "at": "q = (0, 1/5, 1/5)", "equivalent_wavevectors": 6, "frequency_cm-1": 61, "speed_km_per_s": 5.8, "lifetime_ps": 5.1, "percent_of_heat": 2.5}], "heat_capacity_weighted_anharmonic_linewidth_percent_of_frequency": 4.2, "cubic_forces_at_classical_thermal_displacements_percent_of_harmonic": 20, "four_phonon_percent_of_heat_carrying_phonons_scattering": 8, "tunnelling_percent_of_conductivity": 20}, "ground_state": {"method": "r²SCAN+U", "program": "dft", "energy_above_hull_meV_per_atom": 4, "magnetic_order": "ferrimagnetic", "kind_of_order_is_decided_in_this_method": false}, "notes_on_the_results": {"notes": ["The conductivity would be 8% higher without four-phonon scattering, and unchanged in the relaxation-time approximation.", "Our own correction for the longest sound waves, which phono3py's mesh samples poorly, gives 12% of the conductivity.", "The grains' walls are taken to scatter every phonon. The conductivity in grains includes 0.60 W/(m K) of tunnelling, which was calculated again with the walls' scattering added to the modes' widths. The values by axis within one grain include tunnelling.", "Tunnelling isn't calculated again for the mean values without four-phonon scattering and with one isotope of each element, but is held at 0.60 W/(m K).", "By the fitted force constants, the lowest optical mode at Γ is 120 cm⁻¹, with 97% of its kinetic energy on Sr; and the lowest mode of the waves that double the cell, at q = (1/2, 0, 1/2), is 82 cm⁻¹, moving the atoms mostly perpendicular to c, with 65% of its kinetic energy on Sr, 21% on Mn (14% on Mn1) and 14% on O. A mode can be low because its atoms are heavy, so these shares needn't show which atom is held most loosely.", "At 600 K its phonons are strongly damped. Heat then also shifts their frequencies, which is left out, and can change the value by a third or more.", "A separate calculation of its harmonic spectrum, by frozen waves, found no imaginary mode at its own wavevectors.", "The remaining notes are on the crystal's structure and ground state.", "The magnetic order is undecided, since the lowest states are too close to rank with confidence."]}, "run_times": {"this_property": ["Drawing of randomly displaced supercells: 3 s on 4 vCPUs (AMD EPYC).", "r²SCAN+U single point, 68 runs (spin-polarised): from 21 s (66 atoms, 2×2×2 k-mesh) to 1.9 min (110 atoms, 2×2×2 k-mesh) on 16 vCPUs, summing to 55 min.", "PBEsol+U single point, 2 runs (22 atoms, spin-polarised): 17 s (54 k-points) and 28 s (128 k-points) on 4 vCPUs (AMD EPYC).", "PBEsol+U relaxation (22 atoms, 54 k-points, spin-polarised, 5 steps): 12 s on 16 vCPUs (AMD EPYC).", "PBEsol+U single point with band energies, 4 runs (22 atoms, 128 k-points, spin-polarised): from 14 s (bands at 19 k-points) to 18 s (bands at 38 k-points) on 16 vCPUs (AMD EPYC), summing to 65 s.", "PBEsol+U DFPT permittivity and Born charges with their ground state (22 atoms, 54 k-points, further k-points of its own for the field's response, spin-polarised): 44 s on 16 vCPUs (AMD EPYC).", "phono3py and FourPhonon, phonon Boltzmann transport with three-phonon scattering and randomly sampled four-phonon processes, after a fit of force constants to given forces (22 atoms, 375 three-phonon q-points): 4.5 min on 16 vCPUs (Intel Xeon).", "Together these used 16 vCPU-hours."]}}